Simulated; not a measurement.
{"material": "Fm-3m NbC(100) on Fm-3m YH₂(111)", "family": "joints between two conductors", "design": {"substrate": "YH2", "film": "NbC", "fit": 1}, "method": "One abrupt interface between two stoichiometric slabs in vacuum, at 0 K, with the film strained to the substrate. Indices are on the axes of each space group's standard setting. Each crystal was relaxed beforehand in r²SCAN+rVV10 in VASP. The learned potential PET-MAD ranked its faces and endings, and with D3 chose the arrangement, and but for magnetic metals and some other magnets set the film's thinning and inner displacements and each slab's far face, which DFT holds as they are. r²SCAN+rVV10 in our DFT code (PAW, 480 eV, dipole correction) relaxed up to 6 Å on each side of the interface, and the same atoms of each slab alone, for up to three pairs of endings. The values are those of the pair with the highest work of separation less the cost of its two cuts, which is the potential's less what the bare slabs gain in DFT.", "check_against_measurements": {"summary": "The works were compared with published values for 30 pairs. The 6 pairs of solid elements, whose values rest on estimated surface energies, were 0.27 J/m² off (root mean square), but the 24 of a metal on a carbide, nitride or boride, mostly measured as liquid drops and then raised by 28% (the median by which the solid metals' calculated surface energies exceed their liquids' measured surface tensions), were 1.3 J/m² too high on average, and their differences hardly beat predicting none (1.15 against 1.26 J/m²). The work functions of 41 faces, nearly all of elements, were 0.31 eV off, and 0.11 eV too low on average. Works between other compounds, and the distance, are unchecked. About a fifth of the library was added after this comparison: most of its magnets, ordered alloys and semimetals, every crystal of over 24 atoms, and those with Pr, Nd or a noble gas.", "properties": {"work of separation": {"bar": "missed, with an error in a change of 1.18 J/m², against a bar of 0.45 and 1.44 for predicting no change", "least_change_taken_as_resolved": "1.45 J/m²"}, "contact potential": {"bar": "missed, with an error in a change of 0.41 eV, against a bar of 0.30 and 0.82 for predicting no change", "least_change_taken_as_resolved": "0.45 eV"}}}, "warnings": ["Nothing tests how far the two crystals would react in time, or whether this interface could be grown. Other faces, endings or oxygen contents can give very different values."], "caution": "Some of these results are doubtful; see the notes after them.", "substrate": {"formula": "YH2", "space_group": "Fm-3m", "lattice_lengths_A": [5.192, 5.192, 5.192], "face": "(111)", "cells_in_the_ending": 1, "outer_planes_before_relaxing": "H, Y at 0.7 Å, H at 1.5 Å, H at 3.0 Å", "on_the_relaxed_bare_face": "each element's outermost atom lies at a depth of 0.0 Å for H and 0.9 Å for Y", "bare_work_function_eV": 2.9}, "film": {"formula": "NbC", "space_group": "Fm-3m", "lattice_lengths_A": [4.475, 4.475, 4.475], "face": "(100)", "cells_in_the_ending": 1, "outer_planes_before_relaxing": "NbC, NbC at 2.2 Å", "on_the_relaxed_bare_face": "each element's outermost atom lies at a depth of 0.0 Å for C and 0.2 Å for Nb", "note": "The lattice lengths are the unstrained crystal's, and the bare levels the strained film's.", "bare_work_function_eV": 3.73}, "fit": "8 cells of NbC(100) on 7 of YH₂(111), with [01-1] along [1-21], in 81.7 Å² and 180 atoms; the film is strained by +1.5% and +0.5% in the plane and −0.1% along its normal", "values": {"work_of_separation_J_per_m2": 2.02, "shortest_distance_across_A": 2.05, "contact_potential_eV": 0.83}, "standard_errors": {}, "definitions": {"work_of_separation_J_per_m2": "The energy to part the interface into two relaxed slabs, with the film still strained.", "shortest_distance_across_A": "The shortest distance between an atom of the substrate and one of the film.", "contact_potential_eV": "The film's work function less the substrate's, on the bare faces that join."}, "search": ["the learned potential PET-MAD, with D3's dispersion, relaxed 32 placings, and has a work of separation of 2.26 J/m² for this one", "YH₂ ends, before relaxing and in one cell of its face, in H, Y at 0.7 Å, H at 1.5 Å, H at 3.0 Å", "NbC ends, before relaxing and in one cell of its face, in NbC, NbC at 2.2 Å"], "other_endings": [], "bonding": "shortest distance across 2.05 Å (Nb–H, the film's atom first); contacts within 1.17 times their covalent radii and 0.7 Å of both atoms' shortest: Nb–H 4.9 per nm² at 2.05–2.08 Å, C–Y 11.0 per nm² at 2.48–2.98 Å, Nb–Y 4.9 per nm² at 3.12–3.15 Å", "structure": {"cell_A": [[0.0, 6.358, 0.0], [-12.849, -3.179, 0.0], [0.0, 0.0, 38.4]], "symbols": "H Y H H Y H H Y H H Y H H Y H H Y H H Y H H Y H H Y H H Y H H Y H H Y H H Y H H Y H H Y H H Y H H Y H H Y H H Y H H Y H H Y H H Y H H Y H H Y H H Y H H Y H H Y H H Y H Nb C Nb C Nb C Nb C Nb C Nb C Nb C Nb C Nb C Nb C Nb C Nb C Nb C Nb C Nb C Nb C Nb C Nb C Nb C Nb C Nb C Nb C Nb C Nb C Nb C Nb C Nb C Nb C Nb C Nb C Nb C Nb C Nb C Nb C Nb C Nb C Nb C Nb C Nb C Nb C Nb C Nb C Nb C Nb C Nb C Nb C Nb C Nb C", "substrate_atoms": 84, "positions_from_the_learned_potential_A": [[-11.02, 2.12, 7.37], [-11.02, -0.0, 8.3], [-9.19, 1.06, 8.98], [-11.02, -0.0, 10.49], [-9.19, 1.06, 11.27], [-11.02, 2.12, 12.01], [-9.17, 1.06, 13.54], [-11.01, 2.13, 14.22], [-11.01, 0.01, 14.99], [-11.03, 2.21, 16.44], [-11.03, 0.0, 17.23], [-9.17, 1.05, 16.65], [-7.35, 2.12, 7.37], [-7.35, -0.0, 8.3], [-5.52, 1.06, 8.98], [-7.35, -0.0, 10.49], [-5.52, 1.06, 11.27], [-7.35, 2.12, 12.01], [-5.51, 1.07, 13.54], [-7.33, 2.13, 14.27], [-7.34, 0.02, 15.04], [-7.27, 2.2, 16.54], [-7.35, 0.05, 17.33], [-5.3, 1.17, 17.94], [-9.18, -1.06, 7.37], [-9.19, 3.17, 8.3], [-7.36, 4.24, 8.98], [-9.19, 3.18, 10.49], [-7.35, 4.24, 11.27], [-9.19, -1.06, 12.01], [-7.34, 4.24, 13.54], [-9.17, -1.07, 14.26], [-9.18, 3.17, 15.0], [-9.21, -1.14, 16.48], [-9.26, 3.12, 17.29], [-7.54, 4.34, 17.94], [-3.68, 2.12, 7.37], [-3.68, -0.0, 8.3], [-1.85, 1.06, 8.98], [-3.68, -0.0, 10.49], [-1.84, 1.06, 11.27], [-3.68, 2.12, 12.01], [-1.84, 1.07, 13.53], [-3.68, 2.11, 14.26], [-3.67, -0.01, 14.99], [-3.64, 2.04, 16.48], [-3.58, -0.05, 17.29], [-1.75, 1.13, 17.89], [-5.51, -1.06, 7.37], [-5.52, 3.17, 8.3], [-3.69, 4.24, 8.98], [-5.52, 3.18, 10.49], [-3.68, 4.24, 11.27], [-5.51, -1.06, 12.01], [-3.68, 4.24, 13.54], [-5.52, -1.05, 14.27], [-5.5, 3.2, 15.04], [-5.57, -0.98, 16.54], [-5.49, 3.23, 17.33], [-3.67, 4.23, 16.65], [-0.01, 2.12, 7.37], [-0.01, 6.35, 8.3], [-11.03, -2.12, 8.98], [-0.01, -0.0, 10.49], [-11.02, -2.12, 11.27], [-0.01, 2.12, 12.01], [-11.01, -2.11, 13.53], [-12.85, -1.07, 14.24], [-0.0, 6.34, 14.96], [-0.0, 2.0, 16.45], [-12.84, 3.09, 17.27], [-11.09, -2.05, 17.89], [-1.84, 5.3, 7.37], [-1.84, 3.17, 8.3], [-0.01, 4.24, 8.98], [-1.84, 3.18, 10.49], [-0.01, 4.24, 11.27], [-1.84, 5.3, 12.01], [-0.0, 4.24, 13.53], [-1.84, 5.31, 14.22], [-1.84, 3.19, 14.99], [-1.81, 5.39, 16.44], [-1.81, 3.18, 17.23], [-12.85, 1.03, 16.53], [-9.63, -0.14, 30.82], [-8.02, -1.73, 31.03], [-8.02, -1.73, 28.71], [-9.63, -0.14, 28.76], [-9.63, -0.14, 26.51], [-8.03, -1.73, 26.51], [-8.05, -1.73, 24.23], [-9.64, -0.14, 24.26], [-9.65, -0.18, 22.01], [-8.01, -1.74, 22.06], [-7.96, -1.75, 19.95], [-9.61, -0.13, 19.57], [-9.63, 3.04, 30.82], [-8.02, 1.45, 31.03], [-8.02, 1.45, 28.71], [-9.63, 3.04, 28.76], [-9.63, 3.04, 26.51], [-8.03, 1.45, 26.51], [-8.02, 1.45, 24.26], [-9.64, 3.04, 24.29], [-9.64, 3.08, 22.06], [-8.05, 1.45, 22.07], [-8.05, 1.46, 20.03], [-9.61, 3.03, 19.75], [-12.84, -0.14, 30.82], [-11.23, -1.73, 31.03], [-11.24, -1.73, 28.71], [-12.84, -0.14, 28.76], [-12.84, -0.14, 26.51], [-11.24, -1.73, 26.51], [-11.26, -1.73, 24.22], [-0.0, 3.04, 24.25], [-12.85, -0.17, 21.98], [-11.25, -1.73, 22.04], [-11.21, -1.74, 19.91], [-12.84, -0.12, 19.52], [-12.84, 3.04, 30.82], [-11.23, 1.45, 31.03], [-11.24, 1.45, 28.71], [-12.84, 3.04, 28.76], [-12.84, 3.04, 26.51], [-11.24, 1.45, 26.51], [-11.23, 1.44, 24.23], [-12.84, 3.03, 24.28], [-12.85, 3.07, 22.03], [-11.24, 1.45, 22.03], [-11.22, 1.47, 19.96], [-12.84, 3.03, 19.73], [-3.2, 3.04, 30.82], [-1.6, 1.45, 31.03], [-1.6, 1.45, 28.71], [-3.2, 3.04, 28.76], [-3.21, 3.04, 26.51], [-1.6, 1.45, 26.51], [-1.6, 1.45, 24.22], [-3.2, 3.04, 24.26], [-3.19, 3.0, 22.01], [-1.6, 1.45, 22.04], [-1.62, 1.44, 19.91], [-3.23, 3.05, 19.57], [-3.2, -0.14, 30.82], [-1.6, 4.63, 31.03], [-1.6, 4.63, 28.71], [-3.2, -0.14, 28.76], [-3.21, -0.14, 26.51], [-1.6, 4.63, 26.51], [-1.6, 4.63, 24.23], [-3.21, -0.14, 24.29], [-3.2, -0.1, 22.05], [-1.61, 4.63, 22.02], [-1.61, 4.65, 19.96], [-3.23, -0.15, 19.75], [-6.42, 3.04, 30.82], [-4.81, 1.45, 31.03], [-4.81, 1.45, 28.71], [-6.42, 3.04, 28.76], [-6.42, 3.04, 26.51], [-4.81, 1.45, 26.51], [-4.8, 1.46, 24.24], [-6.42, 3.04, 24.3], [-6.4, 3.04, 22.07], [-4.83, 1.44, 22.06], [-4.89, 1.42, 19.95], [-6.39, 3.03, 19.75], [-6.42, -0.14, 30.82], [-4.81, 4.63, 31.03], [-4.81, 4.63, 28.71], [-6.42, -0.14, 28.76], [-6.42, -0.14, 26.51], [-4.81, 4.63, 26.51], [-4.83, 4.62, 24.26], [-6.42, -0.14, 24.3], [-6.45, -0.14, 22.07], [-4.79, 4.63, 22.07], [-4.79, 4.64, 20.03], [-6.44, -0.15, 19.75]], "relaxed_positions_A": [[-11.02, 2.12, 7.37], [-11.02, -0.0, 8.3], [-9.19, 1.06, 8.98], [-11.02, -0.0, 10.49], [-9.19, 1.06, 11.27], [-11.02, 2.12, 12.01], [-9.18, 1.05, 13.52], [-11.02, 2.14, 14.2], [-11.02, -0.01, 14.98], [-11.05, 2.18, 16.48], [-11.01, -0.0, 17.22], [-9.16, 1.04, 16.62], [-7.35, 2.12, 7.37], [-7.35, -0.0, 8.3], [-5.52, 1.06, 8.98], [-7.35, -0.0, 10.49], [-5.52, 1.06, 11.27], [-7.35, 2.12, 12.01], [-5.52, 1.07, 13.51], [-7.32, 2.15, 14.24], [-7.35, 0.02, 15.01], [-7.32, 2.2, 16.53], [-7.29, 0.02, 17.28], [-5.27, 1.17, 17.92], [-9.18, -1.06, 7.37], [-9.19, 3.17, 8.3], [-7.36, 4.24, 8.98], [-9.19, 3.18, 10.49], [-7.35, 4.24, 11.27], [-9.19, -1.06, 12.01], [-7.34, 4.25, 13.51], [-9.18, -1.09, 14.24], [-9.19, 3.16, 15.0], [-9.18, -1.15, 16.49], [-9.3, 3.12, 17.29], [-7.59, 4.35, 17.92], [-3.68, 2.12, 7.37], [-3.68, -0.0, 8.3], [-1.85, 1.06, 8.98], [-3.68, -0.0, 10.49], [-1.84, 1.06, 11.27], [-3.68, 2.12, 12.01], [-1.85, 1.07, 13.51], [-3.69, 2.09, 14.24], [-3.67, -0.02, 15.0], [-3.68, 2.03, 16.49], [-3.56, -0.06, 17.29], [-1.76, 1.14, 17.9], [-5.51, -1.06, 7.37], [-5.52, 3.17, 8.3], [-3.69, 4.24, 8.98], [-5.52, 3.18, 10.49], [-3.68, 4.24, 11.27], [-5.51, -1.06, 12.01], [-3.68, 4.23, 13.52], [-5.54, -1.03, 14.24], [-5.51, 3.2, 15.01], [-5.54, -0.99, 16.53], [-5.57, 3.2, 17.28], [-3.7, 4.22, 16.62], [-0.01, 2.12, 7.37], [-0.01, 6.35, 8.3], [-11.03, -2.12, 8.98], [-0.01, -0.0, 10.49], [-11.02, -2.12, 11.27], [-0.01, 2.12, 12.01], [-11.01, -2.11, 13.51], [-12.86, -1.11, 14.23], [-0.01, 6.34, 14.99], [-0.01, 2.0, 16.47], [-12.86, 3.09, 17.3], [-11.1, -2.04, 17.9], [-1.84, 5.3, 7.37], [-1.84, 3.17, 8.3], [-0.01, 4.24, 8.98], [-1.84, 3.18, 10.49], [-0.01, 4.24, 11.27], [-1.84, 5.3, 12.01], [-0.01, 4.21, 13.52], [-1.84, 5.32, 14.2], [-1.85, 3.17, 14.99], [-1.81, 5.36, 16.48], [-1.84, 3.18, 17.22], [-12.85, 1.01, 16.56], [-9.64, -0.14, 30.81], [-8.03, -1.73, 31.02], [-8.04, -1.73, 28.7], [-9.64, -0.14, 28.76], [-9.64, -0.14, 26.5], [-8.04, -1.73, 26.5], [-8.05, -1.74, 24.27], [-9.65, -0.14, 24.28], [-9.65, -0.17, 22.05], [-8.03, -1.73, 22.07], [-8.0, -1.76, 19.95], [-9.65, -0.14, 19.62], [-9.64, 3.04, 30.81], [-8.03, 1.45, 31.02], [-8.04, 1.45, 28.7], [-9.64, 3.04, 28.76], [-9.64, 3.04, 26.5], [-8.04, 1.45, 26.5], [-8.04, 1.45, 24.27], [-9.64, 3.04, 24.3], [-9.65, 3.06, 22.07], [-8.05, 1.44, 22.06], [-8.04, 1.44, 19.99], [-9.62, 3.04, 19.78], [-12.85, -0.14, 30.81], [-11.25, -1.73, 31.02], [-11.25, -1.73, 28.7], [-12.85, -0.14, 28.76], [-12.86, -0.14, 26.5], [-11.25, -1.73, 26.5], [-11.25, -1.74, 24.26], [-0.01, 3.04, 24.27], [-12.86, -0.17, 22.03], [-11.25, -1.73, 22.06], [-11.23, -1.73, 19.92], [-12.86, -0.13, 19.56], [-12.85, 3.04, 30.81], [-11.25, 1.45, 31.02], [-11.25, 1.45, 28.7], [-12.85, 3.04, 28.76], [-12.86, 3.04, 26.5], [-11.25, 1.45, 26.5], [-11.25, 1.46, 24.25], [-12.86, 3.04, 24.29], [-12.85, 3.06, 22.05], [-11.25, 1.45, 22.04], [-11.23, 1.47, 19.96], [-12.86, 3.04, 19.78], [-3.22, 3.04, 30.81], [-1.61, 1.45, 31.02], [-1.61, 1.45, 28.7], [-3.22, 3.04, 28.76], [-3.22, 3.04, 26.5], [-1.61, 1.45, 26.5], [-1.61, 1.44, 24.26], [-3.21, 3.04, 24.28], [-3.22, 3.01, 22.05], [-1.61, 1.45, 22.06], [-1.64, 1.45, 19.92], [-3.21, 3.04, 19.62], [-3.22, -0.14, 30.81], [-1.61, 4.63, 31.02], [-1.61, 4.63, 28.7], [-3.22, -0.14, 28.76], [-3.22, -0.14, 26.5], [-1.61, 4.63, 26.5], [-1.61, 4.64, 24.25], [-3.23, -0.15, 24.3], [-3.22, -0.11, 22.07], [-1.61, 4.63, 22.04], [-1.63, 4.65, 19.96], [-3.24, -0.14, 19.78], [-6.43, 3.04, 30.81], [-4.82, 1.45, 31.02], [-4.82, 1.45, 28.7], [-6.43, 3.04, 28.76], [-6.43, 3.04, 26.5], [-4.83, 1.45, 26.5], [-4.82, 1.44, 24.27], [-6.43, 3.03, 24.3], [-6.43, 3.03, 22.08], [-4.83, 1.44, 22.07], [-4.86, 1.42, 19.95], [-6.4, 3.03, 19.78], [-6.43, -0.14, 30.81], [-4.82, 4.63, 31.02], [-4.82, 4.63, 28.7], [-6.43, -0.14, 28.76], [-6.43, -0.14, 26.5], [-4.83, 4.63, 26.5], [-4.83, 4.63, 24.27], [-6.44, -0.15, 24.3], [-6.44, -0.15, 22.08], [-4.82, 4.63, 22.06], [-4.83, 4.62, 19.99], [-6.47, -0.15, 19.79]], "largest_force_eV_per_A": 0.046}, "notes_on_the_results": {"warnings": ["The joined cell has rearranged, moving an atom of H in YH₂ by 1.5 Å, and another search could end elsewhere."]}, "run_times": ["structure search with the learned potential PET-MAD and D3 (180 atoms): 373 s on 16 vCPUs (AMD EPYC).", "r²SCAN+rVV10 relaxation of a slab in our DFT code, 3 runs (84 to 180 atoms): 86 to 1,055 s each on 16 vCPUs (AMD EPYC, Intel Xeon).", "r²SCAN+rVV10 single point of a slab in our DFT code (180 atoms): 229 s on 60 vCPUs (Intel Xeon).", "r²SCAN+rVV10 single point of a slab in our DFT code, 2 runs (84 to 96 atoms): 38 to 64 s each on 16 vCPUs (Intel Xeon)."]}